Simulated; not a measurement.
{"formula": "La2CuPtO6", "space_group": "C2/m", "property": "refractive index and optical absorption", "method": {"name": "r²SCAN by independent particles, moved to HSE06's gap, without excitons, local fields, phonons or spin–orbit coupling", "program": "dft", "known_error": "We have no test on magnets, and in our tests on 54 other crystals with direct gaps over 1.2 eV, it missed the refractive index measured below the gap by 3% on average."}, "notes": ["The onsets share the error of HSE06's gap. In our tests on nine magnetic oxides of copper, HSE06's gap was always wider than the measured one, by 1.4 eV on average.", "The remaining notes are on the crystal's structure and ground state.", "r²SCAN binds monovalent Cu in oxides too weakly against divalent Cu and the metal, by about 0.1 eV for each Cu atom in our test against measurement. So it makes Cu₂O unstable against CuO and Cu, though the real one is stable.", "r²SCAN can choose the wrong magnetic order, or give one to a crystal that really has none."], "caution": "Some of these results are doubtful; see the notes after them.", "values": {"refractive_index_at_long_wavelengths": 2.41, "electronic_permittivity": 5.8, "refractive_index_at_589_nm": 2.55, "refractive_index_at_589_nm_by_polarisation": {"nearly perpendicular to the bc plane": 2.43, "along b": 2.54, "at 9° from c": 2.68}, "birefringence_at_long_wavelengths": 0.169, "birefringence_at_589_nm": 0.249, "abbe_number": 10, "onset_of_direct_absorption_at_1_per_μm_eV": 2.96, "onset_above_band_gap_eV": 0.13, "onset_of_direct_absorption_at_10_per_μm_eV": 3.06, "direct_absorption_at_589_nm_per_μm": 0, "efficiency_of_an_ideal_solar_cell_0.5_μm_thick_by_direct_absorption_percent": 4.8}, "structure": {"cell": {"a": 9.973, "b": 5.401, "c": 5.534, "beta": 122.23}, "sites": [["La", "4i", 0.2525, 0, 0.7655], ["Cu", "2a", 0, 0, 0], ["Pt", "2d", 0, 0.5, 0.5], ["O", "4i", 0.2644, 0, 0.3511], ["O", "8j", 0.0581, 0.2491, 0.813]], "relaxed_in": "r²SCAN", "starting_structure": "a calculated one from the Alexandria database"}, "ground_state": {"method": "r²SCAN", "program": "dft", "energy_above_hull_meV_per_atom": 15, "magnetic_order": "antiferromagnetic"}, "notes_on_the_results": {"notes": ["Every transition is moved up by 1.95 eV, which makes the least direct gap 2.95 eV, as in HSE06. The band gap in HSE06 is 2.84 eV, and without phonons nothing is absorbed between the two.", "The transition across r²SCAN's least direct gap is forbidden or nearly so: its Kane energy 2|p|²/m is under 0.01 eV. The first transition at that point whose mean Kane energy is 1 eV or more lies 1.88 eV higher.", "The polarisations' onsets lie close together: their spread, from where one reaches 1 per μm to where all do, is 0.07 eV.", "Up to 10 eV, the mean ε₂, smoothed by 0.1 eV, has peaks of 3.4 at 3.5 eV and 6.3 at 5.2 eV.", "Sunlight (AM1.5G) offers 2.8 mA/cm² above the band gap of 2.84 eV, of which a film 500 nm thick on a mirror, with no reflection at its front, absorbs 2.1 by direct transitions. With only the radiative loss of a perfect absorber with that gap, a film's efficiency would be 4.8%. That is as uncertain as the absorption near the edge.", "The shift exceeds the gap that it corrects, so the strength of the absorption near the edge is uncertain. Where that absorption is strong, the index is uncertain too, even at long wavelengths. In a magnet one shift for all transitions is crude, and those within an ion's own shell, which colour many such crystals, are missing. If p, d or f levels of Pt form a band edge, spin–orbit coupling mixes them, which can brighten a weak or forbidden transition, though not one that parity forbids. r²SCAN misplaces the f levels of La, so the transitions from or to them are unreliable.", "The remaining notes are on the crystal's structure and ground state.", "The crystal lies 15 meV per atom above another structure of this formula, one built by analogy with a form of La₂CuSnO₆, in space group P2_1/m.", "Without a U, the gap in r²SCAN of a compound with moments on an open d shell can be several times too narrow."]}, "run_times": {"this_property": ["HSE06 single point with band energies (20 atoms, 30 k-points, bands at 8 k-points, spin-polarised): 52 s on 16 vCPUs (AMD EPYC).", "r²SCAN single point with independent-particle optics (20 atoms, 192 k-points, 210 bands, k·p interpolation between the k-points, spin-polarised): 95 s on 16 vCPUs (AMD EPYC).", "r²SCAN single point with independent-particle optics (20 atoms, 192 k-points, 1 k-point for the optics, 84 empty bands, spin-polarised): 61 s on 16 vCPUs (AMD EPYC).", "Together these used 55 vCPU-minutes."]}}